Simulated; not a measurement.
{"formula": "LaPd2SnP", "space_group": "P4/nmm", "property": "band gap", "method": {"name": "HSE06, without phonons or spin–orbit coupling, but for the values that name the coupling", "program": "dft", "known_error": "In our tests HSE06 closed several narrow gaps, of up to 0.3 eV, and an optical one of 0.75 eV. A zero can also be false where the real crystal has a lower symmetry."}, "values": {"band_gap_eV": 0.0, "band_gap_with_spin_orbit_eV": 0.0}, "structure": {"origin_choice": 2, "cell": {"a": 4.287, "c": 10.894}, "sites": [["La", "2c", 0.25, 0.25, 0.2194], ["Pd", "2a", 0.75, 0.25, 0], ["Pd", "2c", 0.25, 0.25, 0.6575], ["Sn", "2b", 0.75, 0.25, 0.5], ["P", "2c", 0.25, 0.25, 0.8752]], "relaxed_in": "r²SCAN", "starting_structure": "a calculated one from the Open Quantum Materials Database"}, "ground_state": {"method": "r²SCAN", "program": "dft", "energy_above_hull_meV_per_atom": 60, "band_gap_eV": 0.0, "band_gap_with_spin_orbit_eV": 0.0, "magnetic_order": "none"}, "notes_on_the_results": {"notes": ["When HSE06 is made self-consistent with spin–orbit coupling, there is still no gap."]}, "run_times": {"this_property": ["HSE06 single point with band energies (10 atoms, 147 k-points, bands at 9 k-points): 48 s on 16 vCPUs (AMD EPYC).", "r²SCAN+SOC single point with band energies (10 atoms, 128 k-points, with a search for the band edges over many further k-points): 24 s on 16 vCPUs (AMD EPYC).", "HSE06+SOC single point with band energies (10 atoms, 147 k-points, bands at 4 k-points): 3.6 min on 32 vCPUs (AMD EPYC).", "Together these used 2.2 vCPU-hours."]}}